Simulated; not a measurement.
{"formula": "LaAgOS", "space_group": "P4/nmm", "property": "surface energy and band edges", "of": {"face": "(1 0 1)", "termination": "La, with AgO at 0.50 Å beneath it as cut"}, "method": {"name": "r²SCAN on a slab, with HSE06 for the band edges that are marked so", "program": "dft", "known_error": "In our tests on ten faces, ionisation energies were on average 0.4 eV off in HSE06 and 0.8 in r²SCAN, and up to 1.1 and 1.7 too low (MgO), and seven faces' affinities 0.3 and 0.4 eV off on average, and up to 0.9 and 1.2; the surface energy is untested."}, "notes": ["The band edges are the crystal's own, and leave out the face's states in the gap.", "The cut breaks 9.9 La–S (3.28 Å), 4.9 Ag–Ag (2.88 Å), 4.9 Ag–S (2.68 Å) and 4.9 La–O (2.38 Å) bonds per nm², for the two new faces together.", "The Ag–Ag pairs were taken for bonds by their distances alone. Here those atoms are at most weakly bonded to each other, so those pairs are better read as contacts.", "The slab is bare and stoichiometric. A learned potential (PET-OMat) chose its cut and starting positions, from which r²SCAN relaxed it, with its middle held. A reconstruction may have been missed.", "The remaining notes are on the crystal's structure and ground state.", "r²SCAN puts Cu's and Ag's filled d levels too high, so such a compound's gap is typically 0.6 to 1.1 eV too narrow, and can close."], "values": {"surface_energy_J_per_m2": 0.87, "ionisation_energy_eV": 3.62, "electron_affinity_eV": 1.85, "ionisation_energy_hse06_eV": 3.98, "electron_affinity_hse06_eV": 1.6, "gap_at_face_eV": 1.48, "filled_surface_states_above_valence_top_eV": 0.29, "tensile_surface_stress_averaged_over_directions_N_per_m": 0.2, "outer_atoms_move_out_from_slab_middle_A": {"La": -0.19}}, "structure": {"origin_choice": 2, "cell": {"a": 4.069, "c": 9.1}, "sites": [["Ag", "2a", 0.75, 0.25, 0], ["La", "2c", 0.25, 0.25, 0.3646], ["O", "2b", 0.75, 0.25, 0.5], ["S", "2c", 0.25, 0.25, 0.8081]], "relaxed_in": "r²SCAN", "starting_structure": "a measured one from the Crystallography Open Database", "slab": {"atoms": 40, "thickness_A": 18.6, "surface_cell": {"a": 4.07, "b": 9.97, "gamma": 90.0}}}, "ground_state": {"method": "r²SCAN", "program": "dft", "energy_above_hull_meV_per_atom": 0, "magnetic_order": "none"}, "notes_on_the_results": {"notes": ["Another cut of this face gives 0.87 J/m²."]}, "run_times": {"this_property": ["The learned potential PET-OMat, first guess at the structure, which DFT may not use (8 atoms): 9 s on 4 vCPUs (AMD EPYC).", "The learned potential PET-OMat, screening and relaxations of candidate slabs, 3 runs (at most 128 atoms): from 27 s (1 face) to 3.9 min (12 faces) on 16 vCPUs (Intel Xeon), summing to 6.3 min.", "r²SCAN relaxation in a fixed cell, 8 runs (cell with vacuum): from 19 s (48 atoms, 9 k-points, 2 steps) to 41 s (40 atoms, 8 k-points, 8 steps) on 16 vCPUs (AMD EPYC), summing to 3.8 min.", "r²SCAN single point, 11 runs: from 11 s (16 atoms, 48 k-points) to 70 s (32 atoms, 16 k-points, cell with vacuum) on 4 vCPUs (AMD EPYC), summing to 5.8 min.", "r²SCAN single point, 4 runs (cell with vacuum): from 16 s (40 atoms, 15 k-points) to 31 s (48 atoms, 10 k-points) on 16 vCPUs (AMD EPYC), summing to 96 s.", "r²SCAN single point with band energies, 4 runs (cell with vacuum): from 41 s (40 atoms, 15 k-points, bands at 21 k-points) to 70 s (48 atoms, 16 k-points, bands at 28 k-points) on 16 vCPUs (AMD EPYC), summing to 3.5 min.", "r²SCAN single point with band energies, 2 runs (8 atoms, bands at 1 k-point): 7 s (64 k-points) and 7 s (75 k-points) on 4 vCPUs (AMD EPYC).", "HSE06 single point (8 atoms, 64 k-points): 12 s on 16 vCPUs (AMD EPYC).", "HSE06 single point, 4 runs (cell with vacuum): from 5.1 min (32 atoms, 3 k-points) to 7.2 min (32 atoms, 9 k-points) on 16 vCPUs (AMD EPYC), summing to 26 min.", "Together these used 11 vCPU-hours.", "These runs were for 4 cuts of its faces together."]}}